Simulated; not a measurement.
{"formula": "Y2MgIr4Ge3", "space_group": "P-4m2", "property": "Bader charges", "method": {"name": "r²SCAN, with Bader's analysis of the density", "program": "our DFT code", "known_error": "In our tests on over 100 crystals, our DFT code's and VASP's mean charges of an element differed by 0.01 e in the median, and by about 0.3 e at most, in perchlorates, where our DFT code's match a calculation with all the electrons."}, "notes": ["Sites are numbered by element in the order of the structure's list, and are given only where an element's atoms differ by 0.05 e or more.", "A Bader charge is not an oxidation state: in a salt it's usually smaller, and in an alloy it also counts how the atoms share the space.", "Our own script averages the atoms' charges, and gives any maximum of the density on a bond between two like atoms of a non-metal or metalloid to those atoms.", "Electrons between the atoms, as in an electride, count as an atom's unless the density has a maximum there.", "The values leave out spin–orbit coupling."], "values": {"mean_charges_e": {"Y": 1.84, "Mg": 1.58, "Ir": -1.42, "Ge": 0.14}, "charges_of_unlike_sites_e": {"Ir1": -0.92, "Ir2": -0.94, "Ir3": -1.92, "Ge1": -0.07, "Ge2": 0.25}, "mean_basin_volumes_Å3": {"Y": 15.1, "Mg": 5.4, "Ir": 24.4, "Ge": 15.6}}, "structure": {"cell": {"a": 4.093, "c": 10.723}, "sites": [["Y", "2g", 0, 0.5, 0.2588], ["Mg", "1a", 0, 0, 0], ["Ir", "1c", 0.5, 0.5, 0.5], ["Ir", "1d", 0, 0, 0.5], ["Ir", "2g", 0, 0.5, 0.8532], ["Ge", "1b", 0.5, 0.5, 0], ["Ge", "2g", 0, 0.5, 0.6277]], "relaxed_in": "r²SCAN", "starting_structure": "a calculated one from the Alexandria database"}, "ground_state": {"method": "r²SCAN", "program": "our DFT code", "energy_above_hull_meV_per_atom": 52, "magnetic_order": "none"}, "run_times": {"this_property": ["Our DFT code, r²SCAN single point with Bader charges (10 atoms, 486 k-points): 63 s on 4 vCPUs (Intel Xeon)."]}}